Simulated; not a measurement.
{"formula": "ScNi3C", "space_group": "Pm-3m", "property": "relaxed structure and formation energy", "method": {"name": "r²SCAN", "program": "dft", "known_error": "On alloys and other crystals with few anions or none in our tests, it missed measured formation enthalpies by 0.05 eV per atom and volumes by 1.5% on average. Its competing phases and elements may have used any of our builds. Put on one zero, their energies agreed within 0.13 meV per atom in nine of ten, but about one magnetic run in fifty ended in another state."}, "notes": ["A learned potential took the relaxation's first steps, and DFT finished it. No distortion of lower symmetry was looked for, except any that an order of spins or orbitals brings, so the crystal may be unstable against one.", "The hull is built from a list of measured and predicted phases of these elements, in the same method. Most of those were relaxed by a learned potential and then loosely by DFT, which in a few left the potential's cell as it was.", "In our tests the cohesive energies of 22 transition metals missed by 0.4 eV per atom on average, and a compound carries its elements' errors in proportion.", "The states at the Fermi level are averaged over about 0.1 eV.", "The formation energy is relative to hcp Sc (ferromagnetic in r²SCAN, unlike the real metal; the moments lower that metal by about 40 meV per Sc atom), ferromagnetic fcc Ni and graphite.", "Our list of phases has no other structure of this formula, so none was compared."], "values": {"formation_energy_eV_per_atom": -0.238, "energy_above_hull_meV_per_atom": 89, "cohesive_energy_eV_per_atom": 5.36, "band_gap_eV": 0.0, "states_at_fermi_level_per_eV_per_atom": 0.64, "unenhanced_sommerfeld_coefficient_mJ_per_K2_per_mol_of_atoms": 1.51, "density_g_per_cm3": 6.83, "volume_Å3_per_atom": 11.33, "magnetic_order": "none", "dimensions_of_bonding": 3, "is_polar": false, "nearest_neighbours_Å": {"Ni–C": 1.92, "Sc–Ni": 2.72}, "neighbours": {"Sc": "12 Ni at 2.72 Å [cuboctahedron]", "Ni": "2 C at 1.92 Å (180° apart), 4 Sc at 2.72 Å and 8 Ni at 2.72 Å", "C": "6 Ni at 1.92 Å [CNi₆ octahedron]"}, "shortest_distances_of_other_pairs_Å": {"Sc–Sc": 3.84}, "lowest_mixture_of_other_formulas": [{"formula": "Sc4Ni13C4", "space_group": "Cmmm", "share_of_atoms": 0.84, "formation_energy_eV_per_atom": -0.314, "structure_is_by_analogy": true}, {"formula": "ScNi3", "space_group": "R-3m", "share_of_atoms": 0.08, "formation_energy_eV_per_atom": -0.401, "structure_is_by_analogy": true}, {"formula": "ScNiC2", "space_group": "Amm2", "share_of_atoms": 0.08, "formation_energy_eV_per_atom": -0.39, "structure_is_by_analogy": true}], "energy_above_that_mixture_meV_per_atom": 89}, "structure": {"cell": {"a": 3.841}, "sites": [["Sc", "1a", 0, 0, 0], ["Ni", "3c", 0, 0.5, 0.5], ["C", "1b", 0.5, 0.5, 0.5]], "relaxed_in": "r²SCAN", "before_relaxation": {"source": "a calculated one from the Alexandria database", "space_group": "Pm-3m", "cell": {"a": 3.867}, "sites": [["Sc", "1a", 0, 0, 0], ["Ni", "3c", 0, 0.5, 0.5], ["C", "1b", 0.5, 0.5, 0.5]]}}, "notes_on_the_results": {"notes": ["The relaxed crystal is itself among the listed phases, one built by analogy with a form of ScCo₃C.", "No lower state came from starting with parallel or opposed spins."]}, "run_times": {"relaxation_and_ground_state": ["The learned potential PET-OMat, first guess at the structure, which DFT may not use (5 atoms): 7 s on 4 vCPUs (AMD EPYC).", "r²SCAN single point, 12 runs: from 3 s (5 atoms, 864 k-points, light settings) to 69 s (10 atoms, 432 k-points, spin-polarised, light settings) on 4 vCPUs, summing to 2.8 min.", "r²SCAN relaxation (5 atoms, 686 k-points, 5 steps): 14 s on 4 vCPUs (Intel Xeon).", "r²SCAN single point with band energies (5 atoms, 686 k-points, bands at 140 k-points): 7 s on 4 vCPUs (AMD EPYC).", "Together these used 13 vCPU-minutes."]}}